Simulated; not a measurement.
{"formula": "CaAs2S4", "space_group": "P1", "property": "effective masses", "method": {"name": "r²SCAN+rVV10 without spin–orbit coupling or phonons, as the bare bands' conductivity masses, averaged over each edge's carriers at 300 K", "program": "The DFT code and BoltzTraP2 26.3.1", "known_error": "In our tests against HSE06 with spin–orbit coupling, r²SCAN's mean masses were 8% off for the electrons of 12 semiconductors and 13% off for the holes of nine, which were mostly too light."}, "notes": ["A carrier's mass is the harmonic mean over directions.", "The distance to the next band is the least at one k-point, among the states within 0.1 eV of the edge.", "Coordinates of k are in the reciprocal axes of the conventional cell.", "The remaining notes are on the crystal's structure and ground state.", "The gap in r²SCAN+rVV10 is typically 20 to 30% too narrow, by our tests."], "structure": {"cell": {"a": 5.497, "b": 5.642, "c": 5.742, "alpha": 103.72, "beta": 107.04, "gamma": 91.25}, "sites": [["Ca", "1a", 0, 0, 0], ["As", "1a", 0.2275, 0.7159, 0.5678], ["As", "1a", 0.5769, 0.5596, 0.1315], ["S", "1a", 0.1615, 0.0894, 0.5517], ["S", "1a", 0.5259, 0.9359, 0.0791], ["S", "1a", 0.638, 0.6235, 0.5507], ["S", "1a", 0.9973, 0.5243, 0.1238]], "relaxed_in": "r²SCAN+rVV10", "starting_structure": "a calculated one from the Alexandria database"}, "values": {"electron_mass_mₑ": 0.35, "electron_masses_by_direction_mₑ": {"at 5° from a": 0.14, "at 6° from the normal to the ac plane": 1.1, "at 10° from the normal to the ab plane": 2.0}, "electron_density_of_states_mass_mₑ": 0.97, "effective_density_of_conduction_states_at_300_K_per_cm3": 2.4e+19, "conduction_bottom_at": "near k = (0.42, 0.45, −0.2)", "distance_to_the_next_conduction_band_eV": 0.41, "hole_mass_mₑ": 1.5, "hole_masses_by_direction_mₑ": {"at 5° from [101]": 0.77, "at 16° from the normal to the ac plane": 2.3, "at 16° from [10−1]": 4.0}, "hole_density_of_states_mass_mₑ": 4.5, "effective_density_of_valence_states_at_300_K_per_cm3": 2.4e+20, "valence_top_at": "near k = (0.41, 0.5, −0.41)", "distance_to_the_next_valence_band_eV": 0.39}, "ground_state": {"method": "r²SCAN+rVV10", "program": "dft", "energy_above_hull_meV_per_atom": 77, "magnetic_order": "none"}, "run_times": {"this_property": ["r²SCAN+rVV10 single point with band energies, 5 runs (7 atoms, 60 k-points): from 9 s (bands at 170 k-points) to 11 s (bands at 320 k-points) on 16 vCPUs (AMD EPYC), summing to 48 s.", "r²SCAN+rVV10 single point with band energies (7 atoms, 60 k-points, bands at 2 k-points): 8 s on 4 vCPUs (AMD EPYC).", "BoltzTraP2, band interpolation and Boltzmann transport (7 atoms, 4 bands, 656 irreducible k-points): 14 s on 4 vCPUs (AMD EPYC).", "Together these used 14 vCPU-minutes."]}}